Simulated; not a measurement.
{"formula": "BaPd2S4", "space_group": "P2_1/m", "property": "spin–orbit splittings at the band edges", "method": {"name": "r²SCAN with spin–orbit coupling", "program": "dft", "known_error": "In our tests on 11 semiconductors with no atom heavier than tellurium, r²SCAN's split-off energies were typically 5% under the measured ones (in Carrier and Wei, arXiv:cond-mat/0403409), while its gaps are usually too narrow, and its spin splittings have had only one test against measurement (Sakano et al., arXiv:1205.3005)."}, "notes": ["The bands, and so the gap, were made self-consistent with spin–orbit coupling, with no atom moved.", "The crystal has an inversion, which with time reversal keeps every level twofold, so no band's spins are split.", "Coordinates of k are in the reciprocal axes of the conventional cell."], "structure": {"cell": {"a": 6.752, "b": 6.819, "c": 7.27, "beta": 110.03}, "sites": [["Ba", "2e", 0.2851, 0.25, 0.4945], ["Pd", "2a", 0, 0, 0], ["Pd", "2e", 0.5172, 0.25, 0.0109], ["S", "2e", 0.0264, 0.25, 0.7877], ["S", "2e", 0.7964, 0.25, 0.5096], ["S", "4f", 0.3676, 0.0047, 0.1443]], "relaxed_in": "r²SCAN", "starting_structure": "a calculated one from the Materials Project"}, "values": {"r²SCAN_gap_without_the_coupling_eV": 1.07, "r²SCAN_gap_with_the_coupling_eV": 1.07, "valence_top_at": "near k = (0.5, 0.1, 0)", "conduction_bottom_at": "zone-boundary point k = (0.5, 0, −0.5)", "valence_spin_splitting_meV": 0, "valence_spin_splitting_coefficient_α_eV_Å": 0, "conduction_spin_splitting_meV": 0, "conduction_spin_splitting_coefficient_α_eV_Å": 0}, "ground_state": {"method": "r²SCAN", "program": "dft", "energy_above_hull_meV_per_atom": 0, "magnetic_order": "none"}, "notes_on_the_results": {"notes": ["Without the coupling, neither edge is a threefold level that lies clear of the other bands, so no split-off energy is given.", "The remaining notes are on the crystal's structure and ground state.", "At its size, the gap in r²SCAN is typically 20 to 40% too narrow, by our tests, and can be under half the real one."]}, "run_times": {"this_property": ["r²SCAN+SOC single point with band energies (14 atoms, 36 k-points, with a search for the band edges): 5.5 min on 16 vCPUs (Intel Xeon)."]}}